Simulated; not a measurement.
{"series": "O K edges: added H atoms in amorphous In–Ga–Zn oxides with In:Ga = 2:1", "what_changes": "Zn's share of the cations, and the rate of cooling where the members' names differ in it", "about": "These values are gathered from the members' own records, and the series may have further members that aren't given here. A pair of members is compared in the methods that have both. The methods disagree on it if two put it in opposite orders, each by more than any stated margin, and it's otherwise too close to tell if one is within that margin. Signs are counted likewise. A percentage is null where the mean size is within the margin. Agreement between methods doesn't show that they're right.", "quantities": [{"quantity": "the mean over a film of the change from the perfect film in the edge of a hydroxyl's O at charge +1, in eV", "methods_and_checks": ["Plane-wave PAW DFT in VASP 6.6.1, with the potentials In_d, Ga_d_GW, Zn, O and H, at 450 eV, in a periodic amorphous cell of about 72 metal atoms, made self-consistent at the one k-point (¼, ¼, ¼). Each run begins with a rough one in PBEsol, which in a charged cell gives a BRMIX warning, as it starts from neutral atoms. Every run is a single point at a structure that r²SCAN relaxed in our DFT code, in a cell that a learned potential had quenched. A defect's structure is a minimum from a search about one site. It needn't be the lowest there, nor its charge the stable one. The cell has one defect for about 100 O, and a uniform background cancels any charge. Its O are matched to the perfect film's by the least movement, which also names any vacant site, and a distance from the defect is from the nearest of that site and its H. The O K edge is the absorption of X-rays by one O's 1s electron, in the dipole approximation, as the mean of three polarisations. The cell is made self-consistent, without spin, with a whole 1s electron or half of one taken from that O and from the cell, in the meta-GGA r²SCAN or LAK. With that density held, the empty levels are found at four special k-points. A line's energy is its level, plus the cost in total energy of the whole hole in the same functional, plus one constant for each method, which puts crystalline ZnO's highest peak at 537.6 eV, the median of seven published spectra, which span 1.1 eV. Lines are Gaussians, 1 eV wide at half height, and there are no vibrations or excitations of a second electron. Everything is for 528 to 548 eV. The edge is where the cross-section first reaches 0.25 Mb, the mean energy is weighted by it, and a peak is a maximum that stands out by 3% of the highest. An initial-state shift is the depth of r²SCAN's 1s level with no hole, less the mean in the perfect cell. For that, the levels of the half of the atoms that lie furthest from the defect are aligned with the perfect cell's. The O is the hydroxyl's, or at a vacancy the one within 4 Å whose level the vacancy changes most, up or down. It's compared with the O at the same site of the perfect film. A film's spectrum would be the mean over all its O. The initial-state shifts aren't corrected for the charged defect's periodic images or background. In, Ga and Zn count as bonded to O within 2.65, 2.35 and 2.5 Å, and to H within 2.45, 2.2 and 2.25, and H to O within 1.3. At three sites in r²SCAN with a whole hole, a 3×3×3 mesh in place of the four k-points changed the cross-section by 1% on average, and moved the edge and peaks by at most 0.1 eV, though a faint peak can come or go. No larger cell was tried, and no second code has repeated a spectrum. Six measured peaks of crystalline β-Ga₂O₃, In₂O₃ and Mg(OH)₂ were compared with our nearest ones. On the scale that we had fixed beforehand, from the highest peaks of ZnO and MgO, r²SCAN's with a whole hole were 1.0 eV off on average, or 30% of the peaks' spacing, which misses our bar of 15%. That matched different peaks of MgO, so after seeing the spectra we set the scale here on ZnO alone. On it the miss is 0.5 eV (15%) with a whole hole in either functional, which is no fresh test. Half a hole does as well on the oxides, but gives no separate first peak in the hydroxide. The heights weren't checked, and we found no measured spectrum of a film like these or of a defect. Sites with no such form, which can be most of them, give no value. Two sites that lead to one form count once, and a quantity is over those that have it in all its methods. The methods share their atoms, so they can agree on a difference that is only the sample's scatter."], "members": [{"member": "In:Ga:Zn = 2:1:0, cooled at 10 K/ps", "note": "Over 33 values, with a standard error of about 0.06. In 4, the form leaves a lasting rearrangement of the film. In 2, the form lies over another that a wider search found at its site.", "r²SCAN, whole hole": 1.76, "r²SCAN, half a hole": 1.86, "LAK, whole hole": 1.87}, {"member": "In:Ga:Zn = 2:1:1, cooled at 10 K/ps", "note": "Over 33 values, with a standard error of about 0.06. In 7, the form leaves a lasting rearrangement of the film. In 1, the form relaxes to another structure in HSE06. In 4, the form lies over another that a wider search found at its site.", "r²SCAN, whole hole": 1.87, "r²SCAN, half a hole": 2.05, "LAK, whole hole": 1.94}, {"member": "In:Ga:Zn = 4:2:3, cooled at 10 K/ps", "note": "Over 24 values, with a standard error of about 0.08. In 3, the form lies over another that a wider search found at its site. In 5, the form leaves a lasting rearrangement of the film. In 2, the form relaxes to another structure in HSE06.", "r²SCAN, whole hole": 1.81, "r²SCAN, half a hole": 1.97, "LAK, whole hole": 1.89}, {"member": "In:Ga:Zn = 2:1:2, cooled at 10 K/ps", "note": "Over 28 values, with a standard error of about 0.09. In 8, the form leaves a lasting rearrangement of the film. In 5, the form lies over another that a wider search found at its site. In 1, the form relaxes to another structure in HSE06.", "r²SCAN, whole hole": 1.76, "r²SCAN, half a hole": 1.97, "LAK, whole hole": 1.83}, {"member": "In:Ga:Zn = 2:1:3, cooled at 10 K/ps", "note": "Over 29 values, with a standard error of about 0.06. In 3, the form lies over another that a wider search found at its site. In 11, the form leaves a lasting rearrangement of the film.", "r²SCAN, whole hole": 1.77, "r²SCAN, half a hole": 1.98, "LAK, whole hole": 1.87}], "agreement": {"margin": 0.12, "all methods": {"on_each_member's_sign": {"agree": 5, "disagree": 0}, "on_each_pair's_order": {"agree": 0, "disagree": 0, "too_close_to_tell": 10}}, "r²SCAN, half a hole against r²SCAN, whole hole": {"on_each_member's_sign": {"agree": 5, "disagree": 0}, "on_each_pair's_order": {"agree": 0, "disagree": 0, "too_close_to_tell": 10}, "mean_difference": 0.172, "mean_absolute_difference_as_percent_of_the_mean_size": 9.6, "mean_absolute_difference_in_changes_between_members_as_percent_of_their_mean_size": null}, "LAK, whole hole against r²SCAN, whole hole": {"on_each_member's_sign": {"agree": 5, "disagree": 0}, "on_each_pair's_order": {"agree": 0, "disagree": 0, "too_close_to_tell": 10}, "mean_difference": 0.086, "mean_absolute_difference_as_percent_of_the_mean_size": 4.8, "mean_absolute_difference_in_changes_between_members_as_percent_of_their_mean_size": null}}}, {"quantity": "the mean over a film of the change from the perfect film in the mean energy of a hydroxyl's O at charge +1, in eV", "methods_and_checks": ["Plane-wave PAW DFT in VASP 6.6.1, with the potentials In_d, Ga_d_GW, Zn, O and H, at 450 eV, in a periodic amorphous cell of about 72 metal atoms, made self-consistent at the one k-point (¼, ¼, ¼). Each run begins with a rough one in PBEsol, which in a charged cell gives a BRMIX warning, as it starts from neutral atoms. Every run is a single point at a structure that r²SCAN relaxed in our DFT code, in a cell that a learned potential had quenched. A defect's structure is a minimum from a search about one site. It needn't be the lowest there, nor its charge the stable one. The cell has one defect for about 100 O, and a uniform background cancels any charge. Its O are matched to the perfect film's by the least movement, which also names any vacant site, and a distance from the defect is from the nearest of that site and its H. The O K edge is the absorption of X-rays by one O's 1s electron, in the dipole approximation, as the mean of three polarisations. The cell is made self-consistent, without spin, with a whole 1s electron or half of one taken from that O and from the cell, in the meta-GGA r²SCAN or LAK. With that density held, the empty levels are found at four special k-points. A line's energy is its level, plus the cost in total energy of the whole hole in the same functional, plus one constant for each method, which puts crystalline ZnO's highest peak at 537.6 eV, the median of seven published spectra, which span 1.1 eV. Lines are Gaussians, 1 eV wide at half height, and there are no vibrations or excitations of a second electron. Everything is for 528 to 548 eV. The edge is where the cross-section first reaches 0.25 Mb, the mean energy is weighted by it, and a peak is a maximum that stands out by 3% of the highest. An initial-state shift is the depth of r²SCAN's 1s level with no hole, less the mean in the perfect cell. For that, the levels of the half of the atoms that lie furthest from the defect are aligned with the perfect cell's. The O is the hydroxyl's, or at a vacancy the one within 4 Å whose level the vacancy changes most, up or down. It's compared with the O at the same site of the perfect film. A film's spectrum would be the mean over all its O. The initial-state shifts aren't corrected for the charged defect's periodic images or background. In, Ga and Zn count as bonded to O within 2.65, 2.35 and 2.5 Å, and to H within 2.45, 2.2 and 2.25, and H to O within 1.3. At three sites in r²SCAN with a whole hole, a 3×3×3 mesh in place of the four k-points changed the cross-section by 1% on average, and moved the edge and peaks by at most 0.1 eV, though a faint peak can come or go. No larger cell was tried, and no second code has repeated a spectrum. Six measured peaks of crystalline β-Ga₂O₃, In₂O₃ and Mg(OH)₂ were compared with our nearest ones. On the scale that we had fixed beforehand, from the highest peaks of ZnO and MgO, r²SCAN's with a whole hole were 1.0 eV off on average, or 30% of the peaks' spacing, which misses our bar of 15%. That matched different peaks of MgO, so after seeing the spectra we set the scale here on ZnO alone. On it the miss is 0.5 eV (15%) with a whole hole in either functional, which is no fresh test. Half a hole does as well on the oxides, but gives no separate first peak in the hydroxide. The heights weren't checked, and we found no measured spectrum of a film like these or of a defect. Sites with no such form, which can be most of them, give no value. Two sites that lead to one form count once, and a quantity is over those that have it in all its methods. The methods share their atoms, so they can agree on a difference that is only the sample's scatter."], "members": [{"member": "In:Ga:Zn = 2:1:0, cooled at 10 K/ps", "note": "Over 33 values, with a standard error of about 0.05. In 4, the form leaves a lasting rearrangement of the film. In 2, the form lies over another that a wider search found at its site.", "r²SCAN, whole hole": 0.9, "r²SCAN, half a hole": 1.33, "LAK, whole hole": 0.93}, {"member": "In:Ga:Zn = 2:1:1, cooled at 10 K/ps", "note": "Over 33 values, with a standard error of about 0.03. In 7, the form leaves a lasting rearrangement of the film. In 1, the form relaxes to another structure in HSE06. In 4, the form lies over another that a wider search found at its site.", "r²SCAN, whole hole": 0.97, "r²SCAN, half a hole": 1.42, "LAK, whole hole": 0.99}, {"member": "In:Ga:Zn = 4:2:3, cooled at 10 K/ps", "note": "Over 24 values, with a standard error of about 0.05. In 3, the form lies over another that a wider search found at its site. In 5, the form leaves a lasting rearrangement of the film. In 2, the form relaxes to another structure in HSE06.", "r²SCAN, whole hole": 0.93, "r²SCAN, half a hole": 1.38, "LAK, whole hole": 0.96}, {"member": "In:Ga:Zn = 2:1:2, cooled at 10 K/ps", "note": "Over 28 values, with a standard error of about 0.05. In 8, the form leaves a lasting rearrangement of the film. In 5, the form lies over another that a wider search found at its site. In 1, the form relaxes to another structure in HSE06.", "r²SCAN, whole hole": 1.0, "r²SCAN, half a hole": 1.48, "LAK, whole hole": 1.03}, {"member": "In:Ga:Zn = 2:1:3, cooled at 10 K/ps", "note": "Over 29 values, with a standard error of about 0.05. In 3, the form lies over another that a wider search found at its site. In 11, the form leaves a lasting rearrangement of the film.", "r²SCAN, whole hole": 0.96, "r²SCAN, half a hole": 1.42, "LAK, whole hole": 0.99}], "agreement": {"margin": 0.07, "all methods": {"on_each_member's_sign": {"agree": 5, "disagree": 0}, "on_each_pair's_order": {"agree": 1, "disagree": 0, "too_close_to_tell": 9}}, "r²SCAN, half a hole against r²SCAN, whole hole": {"on_each_member's_sign": {"agree": 5, "disagree": 0}, "on_each_pair's_order": {"agree": 1, "disagree": 0, "too_close_to_tell": 9}, "mean_difference": 0.454, "mean_absolute_difference_as_percent_of_the_mean_size": 47.7, "mean_absolute_difference_in_changes_between_members_as_percent_of_their_mean_size": null}, "LAK, whole hole against r²SCAN, whole hole": {"on_each_member's_sign": {"agree": 5, "disagree": 0}, "on_each_pair's_order": {"agree": 1, "disagree": 0, "too_close_to_tell": 9}, "mean_difference": 0.028, "mean_absolute_difference_as_percent_of_the_mean_size": 2.9, "mean_absolute_difference_in_changes_between_members_as_percent_of_their_mean_size": null}}}, {"quantity": "the mean over a film of the edge of a hydroxyl's O at charge +1, in eV", "methods_and_checks": ["Plane-wave PAW DFT in VASP 6.6.1, with the potentials In_d, Ga_d_GW, Zn, O and H, at 450 eV, in a periodic amorphous cell of about 72 metal atoms, made self-consistent at the one k-point (¼, ¼, ¼). Each run begins with a rough one in PBEsol, which in a charged cell gives a BRMIX warning, as it starts from neutral atoms. Every run is a single point at a structure that r²SCAN relaxed in our DFT code, in a cell that a learned potential had quenched. A defect's structure is a minimum from a search about one site. It needn't be the lowest there, nor its charge the stable one. The cell has one defect for about 100 O, and a uniform background cancels any charge. Its O are matched to the perfect film's by the least movement, which also names any vacant site, and a distance from the defect is from the nearest of that site and its H. The O K edge is the absorption of X-rays by one O's 1s electron, in the dipole approximation, as the mean of three polarisations. The cell is made self-consistent, without spin, with a whole 1s electron or half of one taken from that O and from the cell, in the meta-GGA r²SCAN or LAK. With that density held, the empty levels are found at four special k-points. A line's energy is its level, plus the cost in total energy of the whole hole in the same functional, plus one constant for each method, which puts crystalline ZnO's highest peak at 537.6 eV, the median of seven published spectra, which span 1.1 eV. Lines are Gaussians, 1 eV wide at half height, and there are no vibrations or excitations of a second electron. Everything is for 528 to 548 eV. The edge is where the cross-section first reaches 0.25 Mb, the mean energy is weighted by it, and a peak is a maximum that stands out by 3% of the highest. An initial-state shift is the depth of r²SCAN's 1s level with no hole, less the mean in the perfect cell. For that, the levels of the half of the atoms that lie furthest from the defect are aligned with the perfect cell's. The O is the hydroxyl's, or at a vacancy the one within 4 Å whose level the vacancy changes most, up or down. It's compared with the O at the same site of the perfect film. A film's spectrum would be the mean over all its O. The initial-state shifts aren't corrected for the charged defect's periodic images or background. In, Ga and Zn count as bonded to O within 2.65, 2.35 and 2.5 Å, and to H within 2.45, 2.2 and 2.25, and H to O within 1.3. At three sites in r²SCAN with a whole hole, a 3×3×3 mesh in place of the four k-points changed the cross-section by 1% on average, and moved the edge and peaks by at most 0.1 eV, though a faint peak can come or go. No larger cell was tried, and no second code has repeated a spectrum. Six measured peaks of crystalline β-Ga₂O₃, In₂O₃ and Mg(OH)₂ were compared with our nearest ones. On the scale that we had fixed beforehand, from the highest peaks of ZnO and MgO, r²SCAN's with a whole hole were 1.0 eV off on average, or 30% of the peaks' spacing, which misses our bar of 15%. That matched different peaks of MgO, so after seeing the spectra we set the scale here on ZnO alone. On it the miss is 0.5 eV (15%) with a whole hole in either functional, which is no fresh test. Half a hole does as well on the oxides, but gives no separate first peak in the hydroxide. The heights weren't checked, and we found no measured spectrum of a film like these or of a defect. Sites with no such form, which can be most of them, give no value. Two sites that lead to one form count once, and a quantity is over those that have it in all its methods. The methods share their atoms, so they can agree on a difference that is only the sample's scatter."], "members": [{"member": "In:Ga:Zn = 2:1:0, cooled at 10 K/ps", "note": "Over 33 values, with a standard error of about 0.08. In 4, the form leaves a lasting rearrangement of the film. In 2, the form lies over another that a wider search found at its site.", "r²SCAN, whole hole": 533.42, "r²SCAN, half a hole": 533.43, "LAK, whole hole": 533.49}, {"member": "In:Ga:Zn = 2:1:1, cooled at 10 K/ps", "note": "Over 33 values, with a standard error of about 0.08. In 7, the form leaves a lasting rearrangement of the film. In 1, the form relaxes to another structure in HSE06. In 4, the form lies over another that a wider search found at its site.", "r²SCAN, whole hole": 533.49, "r²SCAN, half a hole": 533.58, "LAK, whole hole": 533.51}, {"member": "In:Ga:Zn = 4:2:3, cooled at 10 K/ps", "note": "Over 24 values, with a standard error of about 0.07. In 3, the form lies over another that a wider search found at its site. In 5, the form leaves a lasting rearrangement of the film. In 2, the form relaxes to another structure in HSE06.", "r²SCAN, whole hole": 533.34, "r²SCAN, half a hole": 533.38, "LAK, whole hole": 533.38}, {"member": "In:Ga:Zn = 2:1:2, cooled at 10 K/ps", "note": "Over 28 values, with a standard error of about 0.10. In 8, the form leaves a lasting rearrangement of the film. In 5, the form lies over another that a wider search found at its site. In 1, the form relaxes to another structure in HSE06.", "r²SCAN, whole hole": 533.42, "r²SCAN, half a hole": 533.53, "LAK, whole hole": 533.45}, {"member": "In:Ga:Zn = 2:1:3, cooled at 10 K/ps", "note": "Over 29 values, with a standard error of about 0.07. In 3, the form lies over another that a wider search found at its site. In 11, the form leaves a lasting rearrangement of the film.", "r²SCAN, whole hole": 533.43, "r²SCAN, half a hole": 533.48, "LAK, whole hole": 533.45}], "agreement": {"margin": 0.14, "all methods": {"on_each_member's_sign": {"agree": 5, "disagree": 0}, "on_each_pair's_order": {"agree": 0, "disagree": 0, "too_close_to_tell": 10}}, "r²SCAN, half a hole against r²SCAN, whole hole": {"on_each_member's_sign": {"agree": 5, "disagree": 0}, "on_each_pair's_order": {"agree": 1, "disagree": 0, "too_close_to_tell": 9}, "mean_difference": 0.06, "mean_absolute_difference_as_percent_of_the_mean_size": 0.0, "mean_absolute_difference_in_changes_between_members_as_percent_of_their_mean_size": null}, "LAK, whole hole against r²SCAN, whole hole": {"on_each_member's_sign": {"agree": 5, "disagree": 0}, "on_each_pair's_order": {"agree": 0, "disagree": 0, "too_close_to_tell": 10}, "mean_difference": 0.036, "mean_absolute_difference_as_percent_of_the_mean_size": 0.0, "mean_absolute_difference_in_changes_between_members_as_percent_of_their_mean_size": null}}}, {"quantity": "the mean over a film of the mean energy of a hydroxyl's O at charge +1, in eV", "methods_and_checks": ["Plane-wave PAW DFT in VASP 6.6.1, with the potentials In_d, Ga_d_GW, Zn, O and H, at 450 eV, in a periodic amorphous cell of about 72 metal atoms, made self-consistent at the one k-point (¼, ¼, ¼). Each run begins with a rough one in PBEsol, which in a charged cell gives a BRMIX warning, as it starts from neutral atoms. Every run is a single point at a structure that r²SCAN relaxed in our DFT code, in a cell that a learned potential had quenched. A defect's structure is a minimum from a search about one site. It needn't be the lowest there, nor its charge the stable one. The cell has one defect for about 100 O, and a uniform background cancels any charge. Its O are matched to the perfect film's by the least movement, which also names any vacant site, and a distance from the defect is from the nearest of that site and its H. The O K edge is the absorption of X-rays by one O's 1s electron, in the dipole approximation, as the mean of three polarisations. The cell is made self-consistent, without spin, with a whole 1s electron or half of one taken from that O and from the cell, in the meta-GGA r²SCAN or LAK. With that density held, the empty levels are found at four special k-points. A line's energy is its level, plus the cost in total energy of the whole hole in the same functional, plus one constant for each method, which puts crystalline ZnO's highest peak at 537.6 eV, the median of seven published spectra, which span 1.1 eV. Lines are Gaussians, 1 eV wide at half height, and there are no vibrations or excitations of a second electron. Everything is for 528 to 548 eV. The edge is where the cross-section first reaches 0.25 Mb, the mean energy is weighted by it, and a peak is a maximum that stands out by 3% of the highest. An initial-state shift is the depth of r²SCAN's 1s level with no hole, less the mean in the perfect cell. For that, the levels of the half of the atoms that lie furthest from the defect are aligned with the perfect cell's. The O is the hydroxyl's, or at a vacancy the one within 4 Å whose level the vacancy changes most, up or down. It's compared with the O at the same site of the perfect film. A film's spectrum would be the mean over all its O. The initial-state shifts aren't corrected for the charged defect's periodic images or background. In, Ga and Zn count as bonded to O within 2.65, 2.35 and 2.5 Å, and to H within 2.45, 2.2 and 2.25, and H to O within 1.3. At three sites in r²SCAN with a whole hole, a 3×3×3 mesh in place of the four k-points changed the cross-section by 1% on average, and moved the edge and peaks by at most 0.1 eV, though a faint peak can come or go. No larger cell was tried, and no second code has repeated a spectrum. Six measured peaks of crystalline β-Ga₂O₃, In₂O₃ and Mg(OH)₂ were compared with our nearest ones. On the scale that we had fixed beforehand, from the highest peaks of ZnO and MgO, r²SCAN's with a whole hole were 1.0 eV off on average, or 30% of the peaks' spacing, which misses our bar of 15%. That matched different peaks of MgO, so after seeing the spectra we set the scale here on ZnO alone. On it the miss is 0.5 eV (15%) with a whole hole in either functional, which is no fresh test. Half a hole does as well on the oxides, but gives no separate first peak in the hydroxide. The heights weren't checked, and we found no measured spectrum of a film like these or of a defect. Sites with no such form, which can be most of them, give no value. Two sites that lead to one form count once, and a quantity is over those that have it in all its methods. The methods share their atoms, so they can agree on a difference that is only the sample's scatter."], "members": [{"member": "In:Ga:Zn = 2:1:0, cooled at 10 K/ps", "note": "Over 33 values, with a standard error of about 0.06. In 4, the form leaves a lasting rearrangement of the film. In 2, the form lies over another that a wider search found at its site.", "r²SCAN, whole hole": 539.43, "r²SCAN, half a hole": 540.08, "LAK, whole hole": 539.44}, {"member": "In:Ga:Zn = 2:1:1, cooled at 10 K/ps", "note": "Over 33 values, with a standard error of about 0.06. In 7, the form leaves a lasting rearrangement of the film. In 1, the form relaxes to another structure in HSE06. In 4, the form lies over another that a wider search found at its site.", "r²SCAN, whole hole": 539.36, "r²SCAN, half a hole": 540.03, "LAK, whole hole": 539.35}, {"member": "In:Ga:Zn = 4:2:3, cooled at 10 K/ps", "note": "Over 24 values, with a standard error of about 0.04. In 3, the form lies over another that a wider search found at its site. In 5, the form leaves a lasting rearrangement of the film. In 2, the form relaxes to another structure in HSE06.", "r²SCAN, whole hole": 539.35, "r²SCAN, half a hole": 540.0, "LAK, whole hole": 539.34}, {"member": "In:Ga:Zn = 2:1:2, cooled at 10 K/ps", "note": "Over 28 values, with a standard error of about 0.06. In 8, the form leaves a lasting rearrangement of the film. In 5, the form lies over another that a wider search found at its site. In 1, the form relaxes to another structure in HSE06.", "r²SCAN, whole hole": 539.42, "r²SCAN, half a hole": 540.07, "LAK, whole hole": 539.41}, {"member": "In:Ga:Zn = 2:1:3, cooled at 10 K/ps", "note": "Over 29 values, with a standard error of about 0.05. In 3, the form lies over another that a wider search found at its site. In 11, the form leaves a lasting rearrangement of the film.", "r²SCAN, whole hole": 539.36, "r²SCAN, half a hole": 540.02, "LAK, whole hole": 539.36}], "agreement": {"margin": 0.08, "all methods": {"on_each_member's_sign": {"agree": 5, "disagree": 0}, "on_each_pair's_order": {"agree": 0, "disagree": 0, "too_close_to_tell": 10}}, "r²SCAN, half a hole against r²SCAN, whole hole": {"on_each_member's_sign": {"agree": 5, "disagree": 0}, "on_each_pair's_order": {"agree": 0, "disagree": 0, "too_close_to_tell": 10}, "mean_difference": 0.656, "mean_absolute_difference_as_percent_of_the_mean_size": 0.1, "mean_absolute_difference_in_changes_between_members_as_percent_of_their_mean_size": null}, "LAK, whole hole against r²SCAN, whole hole": {"on_each_member's_sign": {"agree": 5, "disagree": 0}, "on_each_pair's_order": {"agree": 0, "disagree": 0, "too_close_to_tell": 10}, "mean_difference": -0.004, "mean_absolute_difference_as_percent_of_the_mean_size": 0.0, "mean_absolute_difference_in_changes_between_members_as_percent_of_their_mean_size": null}}}]}